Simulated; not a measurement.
{"formula": "Ag2O3", "space_group": "Fdd2", "property": "quasiparticle band gap", "method": {"name": "G₀W₀ from r²SCAN with the DFT code's correction for the incomplete basis, without phonons or spin–orbit coupling, but for the values that name the coupling", "program": "The DFT code, with the basis correction from", "known_error": "In our tests on 29 compounds of Ag, G₀W₀ from r²SCAN with the basis correction and the self-energy's diagonal alone missed 16 measured band gaps by 0.2 eV on average (by 7% in the median) and by 0.4 at worst, and was too wide in 4 and too narrow in 12. It lay from 0.27 eV below to 0.70 eV above the 13 measured optical gaps, which excitons can lower, and differed from them by 9% in the median. Spin–orbit coupling was included in those tests."}, "notes": ["For the gap with spin–orbit coupling, each band edge is moved as the coupling moves it in r²SCAN.", "Coordinates of k are in the reciprocal axes of the conventional cell."], "structure": {"cell": {"a": 10.495, "b": 12.902, "c": 3.695}, "sites": [["Ag", "16b", 0.1175, 0.2035, 0], ["O", "8a", 0, 0, 0.0864], ["O", "16b", 0.0173, 0.3323, 0.1199]], "relaxed_in": "r²SCAN", "starting_structure": "a measured one from the Crystallography Open Database"}, "values": {"band_gap_eV": 1.18, "gap_type": "indirect", "valence_top_at": "near k = (0, 0, 0.37)", "conduction_bottom_at": "near k = (1, 0.74, 0.25)", "least_direct_gap_eV": 1.24, "least_direct_gap_at": "near k = (1, 0.68, 0.23)", "numerical_error_eV": 0.25, "quasiparticle_weight_at_valence_top": 0.64, "quasiparticle_weight_at_conduction_bottom": 0.7, "gap_between_the_same_states_in_r²SCAN_eV": 0.71, "gap_between_the_same_states_with_bare_exchange_eV": 8.9, "band_gap_with_spin_orbit_eV": 1.17, "least_direct_gap_with_spin_orbit_eV": 1.23}, "ground_state": {"method": "r²SCAN", "program": "dft", "energy_above_hull_meV_per_atom": 86, "band_gap_eV": 0.71, "magnetic_order": "none"}, "notes_on_the_results": {"notes": ["On 81 k-points, with the screening and the empty bands cut off at 100 eV, G₀W₀'s gap is an unconverged 1.21 eV between the final edge states. Extrapolating the mesh, from 45 and 81 points, changes that by 0.00 eV. The DFT code's own correction for the incomplete basis, taken from two further runs on that finer mesh, one without it and one with it and with the program's own choice of bands and screening cutoff, changes it by −0.03 eV. An edge lies between the mesh's points, where the correction is interpolated. The numerical error is about ±0.25 eV, mostly from the basis. The basis's share of that error isn't measured for this crystal, but is taken as 40% of the correction, and at least 0.25 eV.", "The compact d levels of Ag converge very slowly with the basis in GW, so where they form a band edge, the gap rests on the DFT code's correction for that basis, and may be off by a few tenths of an eV.", "Spin–orbit coupling changes r²SCAN's gap by under 0.02 eV.", "As is usual, this G₀W₀ takes only the self-energy's diagonal, and linearises the quasiparticle equation. The weights Z are from the runs without the basis correction.", "The DFT code gives the quasiparticle levels and their correction for the basis, and our own scripts extrapolate them in k-points and interpolate them onto a denser mesh of k-points."]}, "run_times": {"this_property": ["G₀W₀@r²SCAN quasiparticle energies with their ground state (10 atoms, 45 k-points, 340 bands, 100 eV screening cutoff): 36 s on 4 vCPUs (Intel Xeon).", "G₀W₀@r²SCAN quasiparticle energies with their ground state (10 atoms, 81 k-points, 340 bands, 100 eV screening cutoff): 15 s on 16 vCPUs (AMD EPYC).", "r²SCAN single point with band energies, 2 runs (10 atoms, 192 k-points): 13 s (bands at 25 k-points) and 24 s (bands at 4 k-points) on 4 vCPUs.", "G₀W₀@r²SCAN quasiparticle energies without the basis correction, with their ground state (10 atoms, 81 k-points, 340 bands, 100 eV screening cutoff): 2.5 min on 4 vCPUs (Intel Xeon).", "G₀W₀@r²SCAN quasiparticle energies with the basis correction, with their ground state (10 atoms, 81 k-points, 243 bands, 100 eV screening cutoff): 3.2 min on 4 vCPUs (Intel Xeon).", "r²SCAN+SOC single point with band energies (10 atoms, 160 k-points, with a search for the band edges over many further k-points): 30 s on 4 vCPUs (AMD EPYC 9R45).", "Together these used 34 vCPU-minutes."]}}